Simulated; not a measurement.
{"formula": "K2NaBiCl6", "space_group": "P2_1/c", "property": "Bader charges", "method": {"name": "r²SCAN+rVV10, with Bader's analysis of the density", "program": "our DFT code", "known_error": "In our tests on over 100 crystals, our DFT code's and VASP's mean charges of an element differed by 0.01 e in the median, and by about 0.3 e at most, in perchlorates, where our DFT code's match a calculation with all the electrons."}, "notes": ["A Bader charge is not an oxidation state: in a salt it's usually smaller, and in an alloy it also counts how the atoms share the space.", "Our own script averages the atoms' charges, and gives any maximum of the density on a bond between two like atoms of a non-metal or metalloid to those atoms.", "The values leave out spin–orbit coupling.", "The remaining notes are on the crystal's structure and ground state.", "Without spin–orbit coupling, the gap in r²SCAN+rVV10 of a compound of Pb, Bi or Po can be far wider than the real one, as it is in PbTe and Bi₂Te₃.", "With spin–orbit coupling a gap in r²SCAN+rVV10 is usually too narrow, so it needn't be nearer the real one than the gap without."], "values": {"mean_charges_e": {"K": 0.87, "Na": 0.88, "Bi": 1.76, "Cl": -0.73}, "mean_basin_volumes_Å3": {"K": 21.3, "Na": 9.0, "Bi": 20.0, "Cl": 34.9}}, "structure": {"cell": {"a": 7.114, "b": 7.646, "c": 12.453, "beta": 123.91}, "sites": [["K", "4e", 0.2176, 0.0838, 0.7482], ["Na", "2a", 0, 0, 0], ["Bi", "2d", 0.5, 0, 0.5], ["Cl", "4e", 0.1337, 0.1897, 0.4452], ["Cl", "4e", 0.2608, 0.6983, 0.4437], ["Cl", "4e", 0.3638, 0.0319, 0.2501]], "relaxed_in": "r²SCAN+rVV10", "starting_structure": "a calculated one from the Open Quantum Materials Database"}, "ground_state": {"method": "r²SCAN+rVV10", "program": "our DFT code", "energy_above_hull_meV_per_atom": 18, "magnetic_order": "none"}, "run_times": {"this_property": ["Our DFT code, r²SCAN+rVV10 single point with Bader charges (20 atoms, 72 k-points): 22 s on 16 vCPUs (Intel Xeon)."]}}